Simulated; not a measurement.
{"property": "how strain changes a hop's barrier", "host": "polar Hf0.5Zr0.5O2 with its cations ordered", "formula": "HfZrO4", "defect": "an interstitial B", "symbol": "B_i", "method": "Plane-wave PAW DFT, in a supercell of 144 sites with one k-point away from Γ, Gaussian smearing of 0.01 eV and no symmetry, at 0 K and without vibrations, dispersion or spin–orbit coupling. The starts are the lowest form and the highest saddle of the lowest path for long-range travel that a search with elastic bands had found in r²SCAN, without strain and with an older build. r²SCAN relaxed the atoms to 0.005 eV/Å without strain, and to 0.01 at each strain of the series. The saddle, to twice those forces, came from a minimum-mode search that tested its curvature and order once but not its ends, and was mostly followed by relaxations across that mode and our own Newton steps along it. HSE06 and PBEsol each moved the atoms again, without strain. Each method has its own lattice and elastic constants, and its cutoff's middle is 570 eV in r²SCAN, 510 eV in HSE06 and 510 eV in PBEsol. Each relaxed cell was searched for lower electronic states. A strained one starts from the unstrained structure and magnetic order, so another form may come lower under strain. Dipoles come from the stress less the perfect supercell's, averaged over the defect's own symmetry. Charged formation energies have Kumagai and Oba's correction, with r²SCAN's static permittivity and its slope in the strain. Their dipoles take the band edge's own slope, in place of the program's estimated offset. A barrier is a plain difference of energies.", "known_error": "This kind missed its check against measurements. The main methods missed five measured migration volumes, all small, by 93% of their mean size on average. Only one was in a host with a gap, germanium, where r²SCAN has the right sign but over twice the size. No saddle's anisotropy was checked. A migration volume can depend on the supercell's size, mostly in oxides and Ge. In r²SCAN a larger supercell changed 13 of 77 migration volumes by over 10% and 0.5 Å³, with a median of 19% among those. Ten of them were among the 32 in oxides, and two among the five in Ge.", "definitions": "Strain and stress are positive in tension. The conventional cell's a lies along x and its b in the plane of x and y, and tensors are listed as xx, yy, zz, yz, xz and xy. The elastic dipole is minus the formation energy's slope in the strain, with the atoms' chemical potentials fixed. The relaxation volume is that energy's slope in the pressure, where 1 Å³ is 6.24 meV/GPa. It's the crystal's change of volume at a fixed number of sites. An atom's listed neighbours are only its nearest, and may leave out bonds that are over about a tenth longer. A charged defect's values depend on where its electrons go, and have the Fermi level tied to the valence band's top unless they name the conduction band. Where a strain splits either edge, dipoles and slopes take its mean. The barrier is the saddle's energy over the lowest form's, which needn't lie beside it, and leaves out the defect's formation. The migration dipole is the saddle's less the mean over the lowest form's orientations, and a positive migration volume means that pressure raises the barrier. Under biaxial strain the crystal is a film on the named plane with a free face, and under uniaxial stress a bar along the named direction with free sides, both by linear elasticity.", "notes": ["Another saddle on the path lay within 0.15 eV of this one, and could become the highest under strain.", "Another form lay within 0.15 eV of the lowest, and could fall below it under strain.", "This charge needn't be the stable one at a given Fermi level.", "Without strain, one such path runs only along one line, or any equivalent one, and the search found none as low that spreads further."], "host_crystal": {"space_group": "Pc", "a_b_c_Å": {"r²SCAN": [5.265, 5.051, 5.078], "HSE06": [5.256, 5.046, 5.072], "PBEsol": [5.242, 5.034, 5.056]}, "β_in_r²SCAN_degrees": 90.2, "volume_per_atom_Å3": {"r²SCAN": 11.25, "HSE06": 11.21, "PBEsol": 11.12}, "bulk_modulus_GPa": {"r²SCAN": 214, "HSE06": 215, "PBEsol": 215}, "elastic_constants_in_r²SCAN_GPa": {"C11": 374, "C12": 143, "C13": 108, "C15": -1, "C22": 404, "C23": 130, "C25": 3, "C33": 395, "C35": 2, "C44": 92, "C46": -2, "C55": 89, "C66": 130}, "band_gap_eV": {"r²SCAN": 4.47, "HSE06": 5.63, "PBEsol": 3.93}, "gap_under_pressure_meV_per_GPa": {"r²SCAN": 13.0, "HSE06": 10.9, "PBEsol": 14.0}}, "lowest_form": {"charge": 3, "net_spin_μB": 0, "structure_in_r²SCAN": {"point_group_within_0.1_Å": "1", "in_words": "One B lies between the sites, with 3 O at 1.36 to 1.38 Å. The host's other largest moves are O by 0.37 Å, Zr by 0.35 Å and Hf by 0.32 Å.", "nearest_atoms_Å": ["B 0.00 0.00 0.00", "O 0.99 -0.92 0.20", "O -1.30 -0.38 0.08", "O 0.35 1.26 -0.44", "Zr -1.13 0.71 -2.08", "Hf 2.23 0.75 0.91"]}, "Bader_charges_and_volumes_in_r²SCAN": "B +2.39 e and 1.3 Å³; the perfect host's Hf +2.73 e and 9.8 Å³; the perfect host's O -1.36 e and 12.0 Å³; the perfect host's Zr +2.70 e and 9.9 Å³", "elastic_dipole_eV": {"r²SCAN": [19.0, 3.6, 11.6, -4.9, 3.2, 0.4], "HSE06": [19.7, 4.0, 12.5, -4.9, 3.1, 0.6], "PBEsol": [18.0, 3.0, 10.1, -4.8, 2.8, 0.3]}, "relaxation_volume_Å3": {"r²SCAN": 8.9, "HSE06": 9.5, "PBEsol": 7.9}, "relaxation_volume_with_the_Fermi_level_at_the_conduction_band_Å3": {"r²SCAN": 15.2, "HSE06": 14.7, "PBEsol": 14.6}}, "saddle": {"charge": 3, "net_spin_μB": 0, "structure_in_r²SCAN": {"point_group_within_0.1_Å": "1", "in_words": "One B lies between the sites, with 3 O at 1.38 to 1.40 Å. The host's other largest moves are O by 0.60 Å, O by 0.57 Å and Zr by 0.33 Å.", "nearest_atoms_Å": ["B 0.00 0.00 0.00", "O 0.46 -0.80 1.03", "O -0.12 1.35 0.32", "O -0.74 -0.65 -0.99", "Zr -2.01 1.05 -0.85"]}, "Bader_charges_and_volumes_in_r²SCAN": "B +2.38 e and 1.3 Å³", "elastic_dipole_eV": {"r²SCAN": [18.2, 3.5, 7.6, 3.1, 4.5, -6.1], "HSE06": [18.7, 4.3, 8.9, 3.1, 4.5, -5.9], "PBEsol": [18.1, 3.2, 7.4, 2.9, 4.2, -5.7]}, "relaxation_volume_Å3": {"r²SCAN": 7.6, "HSE06": 8.4, "PBEsol": 7.2}, "relaxation_volume_with_the_Fermi_level_at_the_conduction_band_Å3": {"r²SCAN": 13.9, "HSE06": 13.6, "PBEsol": 13.9}}, "hop": {"largest_moves_between_its_ends": "B by (1.0, 0.1, -0.9) Å", "barrier_eV": {"r²SCAN": 0.81, "HSE06": 0.75, "PBEsol": 0.69}, "migration_dipole_eV": {"r²SCAN": [-0.7, -0.1, -4.0, 3.1, 1.3, -6.1], "HSE06": [-0.9, 0.3, -3.5, 3.1, 1.4, -5.9], "PBEsol": [0.1, 0.2, -2.6, 2.9, 1.4, -5.7]}, "migration_volume_Å3": {"r²SCAN": -1.3, "HSE06": -1.1, "PBEsol": -0.7}, "slopes_of_the_barrier": {"meV_per_%_of_biaxial_strain": {"(0 0 1)": {"r²SCAN": -15, "HSE06": -15, "PBEsol": -20}}, "meV_per_%_of_strain_under_uniaxial_stress": {"[1 0 0]": {"r²SCAN": 0, "HSE06": 4, "PBEsol": -6}}}, "classical_rates_with_an_assumed_prefactor_of_1e13_per_s": {"at_400_°C": {"log10_of_hops_per_s": {"r²SCAN": 6.9, "HSE06": 7.4, "PBEsol": 7.8}, "factor_at_1_GPa_of_pressure": {"r²SCAN": 1.1, "HSE06": 1.1, "PBEsol": 1.1}, "range_of_the_methods_in_decades": 0.9}}}, "agreement_of_the_methods": "Each of the defect's volumes and slopes has 3 methods. Of the 6 that aren't close to zero, they agree on every sign, and their range is a median 16% of the largest size.", "series_in_r²SCAN": {"hydrostatic_pressure": {"volume_change_%": [-1.5, 0.0, 1.5], "pressure_GPa": [3.35, 0.0, -3.07], "lowest_form": {"mean_distance_from_B_to_its_3_nearest_O_Å": [1.366, 1.367, 1.369]}, "saddle": {"mean_distance_from_B_to_its_3_nearest_O_Å": [1.387, 1.391, 1.394]}, "barrier_eV": [0.791, 0.813, 0.841]}, "biaxial_strain_on_(0 0 1)": {"strain_%": [-2.0, -1.0, 0.0, 1.0, 2.0], "stress_GPa": [-10.07, -4.84, 0.0, 4.34, 8.03], "volume_change_per_unit_strain": 1.4, "lowest_form": {"mean_distance_from_B_to_its_3_nearest_O_Å": [1.363, 1.365, 1.367, 1.369, 1.371]}, "saddle": {"mean_distance_from_B_to_its_3_nearest_O_Å": [1.389, 1.389, 1.391, 1.392, 1.393]}, "barrier_eV": [0.836, 0.827, 0.813, 0.797, 0.785]}, "uniaxial_stress_along_[1 0 0]": {"strain_%": [-1.0, 0.0, 1.0], "stress_GPa": [-3.23, 0.0, 3.01], "volume_change_per_unit_strain": 0.53, "lowest_form": {"mean_distance_from_B_to_its_3_nearest_O_Å": [1.366, 1.367, 1.368]}, "saddle": {"mean_distance_from_B_to_its_3_nearest_O_Å": [1.389, 1.391, 1.393]}, "barrier_eV": [0.815, 0.813, 0.815]}}, "run_times": ["r²SCAN relaxation and search for lower states of the perfect supercell, in the DFT code (144 atoms): 185 s on 8 vCPUs (AMD EPYC).", "r²SCAN relaxation and search for lower states, in the DFT code (145 atoms): 211 s on 8 vCPUs (AMD EPYC).", "r²SCAN relaxations and searches for lower states under strain of the perfect supercell, in the DFT code, 3 runs (144 atoms): 378 to 863 s each on 8 vCPUs (AMD EPYC).", "r²SCAN relaxations and searches for lower states under strain, in the DFT code (145 atoms): 1,555 s on 8 vCPUs (AMD EPYC).", "r²SCAN saddle search and search for lower states, in the DFT code (145 atoms): 769 s on 8 vCPUs (AMD EPYC).", "r²SCAN saddle searches and searches for lower states under strain, in the DFT code (145 atoms): 1,815 s on 8 vCPUs (AMD EPYC).", "HSE06 relaxation and search for lower states of the perfect supercell, in the DFT code (144 atoms): 38 s on one H100.", "HSE06 relaxation and search for lower states, in the DFT code (145 atoms): 47 s on one H200.", "HSE06 saddle search and search for lower states, in the DFT code (145 atoms): 45 s on one H200.", "PBEsol relaxation and search for lower states of the perfect supercell, in the DFT code (144 atoms): 92 s on 8 vCPUs (AMD EPYC).", "PBEsol relaxation and search for lower states, in the DFT code (145 atoms): 125 s on 8 vCPUs (AMD EPYC).", "PBEsol saddle search and search for lower states, in the DFT code (145 atoms): 132 s on 8 vCPUs (AMD EPYC)."]}